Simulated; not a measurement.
{"formula": "TiNbIn2", "space_group": "P4/mmm", "property": "optical response and colour of a metal", "method": {"name": "r²SCAN", "program": "dft", "known_error": "In our tests on 21 metals, its reflectance near 633 nm missed the measured one by 4 percentage points in the median, but by 19 to 28 in copper, TiN and AuAl₂, and in an earlier test by 38 in VN."}, "notes": ["The spectrum is that of independent particles, without local fields or spin–orbit coupling. The free electrons' damping isn't calculated, but taken as 0.1 eV. The transitions between bands are smeared by 0.1 eV, and their lifetimes, which would smooth peaks and dips, are left out.", "A reflectance is a flat surface's at normal incidence, and the colour is that of its mirror reflection in daylight. They and ε are means over polarisations. The film is free-standing and has that mean ε, and the sunlight is AM1.5G. The sphere is far smaller than the wavelength, and a value for a range is a mean over photon energy.", "These are the figures of the magnetic order that is given, and can change much with that order. The plasma energy and colour can be far off if the moments are false.", "The lowest plasmon is taken as the first energy at which ε₁ rises through zero with an ε₂ under 2, or under 5 if that zero is sharp. The strongest peak of energy loss can lie far higher. Over 8 eV ε₁ often grazes zero, so the plasmon can be many eV wide, and another zero could have counted. Its energy hasn't been tested against measurement."], "caution": "The crystal's structure or ground state is in some doubt; see the notes after the results.", "values": {"unscreened_plasma_energy_of_free_electrons_eV": 3.65, "least_unscreened_plasma_energy_over_polarisations_eV": 3.31, "polarisation_of_plasmon_and_onset": "across c", "lowest_plasmon_eV": 14.3, "interband_onset_eV": null, "reflectance_percent": {"450 nm": 43, "550 nm": 47, "633 nm": 50, "650 nm": 51}, "permittivity_at_633_nm": {"ε1": 1.1, "ε2": 17}, "interband_ε2": {"0.5 eV": 63, "0.75 eV": 44, "1 eV": 29, "1.25 eV": 22, "1.5 eV": 21, "2 eV": 17, "3 eV": 13, "5 eV": 13}, "colour_CIELAB": {"L*": 74, "a*": 1, "b*": 4, "C*": 4}, "sunlight_absorbed_by_an_opaque_piece_percent": 46, "daylight_through_a_10_nm_film_percent": 29, "width_of_hyperbolic_range_eV": 0.0, "absorption_of_a_small_sphere_in_water_um2_per_um3": {"400 to 700 nm": 15, "700 to 1350 nm": 6.3}, "mean_interband_ε2_from_800_to_2500_nm": 33}, "structure": {"cell": {"a": 4.175, "c": 4.402}, "sites": [["Ti", "1a", 0, 0, 0], ["Nb", "1c", 0.5, 0.5, 0], ["In", "2e", 0, 0.5, 0.5]], "relaxed_in": "r²SCAN", "starting_structure": "a calculated one from the Alexandria database"}, "ground_state": {"method": "r²SCAN", "program": "dft", "energy_above_hull_meV_per_atom": 33, "magnetic_order": "antiferromagnetic", "kind_of_order_is_decided_in_this_method": false}, "notes_on_the_results": {"notes": ["The free electrons' plasma energy is 3.65 eV (3.8 across c and 3.3 along c). The plasmon is given for light polarised across c, where the crystal conducts best. That polarisation's ε₁ first rises through zero at 1.30 eV, but with an ε₂ of 24 that is too damped to count as a plasmon. The lowest zero that is sharp, or has little loss, is the plasmon at 14.30 eV.", "Up to 8 eV, the mean ε₂ of the transitions between bands has a local peak of 16 at 5.7 eV. For light polarised across c, the ε₂ of the transitions between bands is already over 1 at 0.3 eV, the lowest energy that is looked at, so no onset is given. A clear window, in which it stays under 1 just above the plasmon, is looked for only where the plasmon lies under 5 eV.", "At 633 nm, depending on the polarisation, it reflects 52% across c and 47% along c, a contrast of 5 points.", "The absorption of a small sphere of it in water has no strong, clear peak between 0.5 and 5 eV, but rises to 34 μm² per μm³ by 5 eV. The sphere's plasmon needs ε₁ near −3.5 and a small ε₂.", "From 5.30 eV to 5.79 eV, ε₁ is negative for one polarisation and positive for another, and that is the widest of several such stretches. But to count as hyperbolic it has to be larger in size than ε₂ in both, and no such range is 0.05 eV wide. Within that stretch it comes nearest at 5.58 eV, where ε is −3.1 + 18i across c and 2.2 + 12i along c.", "The remaining notes are on the crystal's structure and ground state.", "The magnetic order is undecided, since the lowest states are too close to rank with confidence. Only some starts reach its moments, and DFT often gives such a metal moments that the real one lacks, so this one's may not be real."]}, "run_times": {"this_property": ["r²SCAN single point with independent-particle optics (8 atoms, 1,440 k-points, 720-point k-mesh for the optics, 117 bands, k·p interpolation between the k-points, spin-polarised): 49 s on 16 vCPUs (AMD EPYC)."]}}